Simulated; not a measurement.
{"formula": "Ti2Ta3W", "space_group": "P-1", "property": "plasma frequency and Fermi velocity", "method": {"name": "r²SCAN", "program": "The DFT code and BoltzTraP2 26.3.1", "known_error": "In our tests on 28 metals, its plasma frequencies missed the measured ones by 13% in the median and were mostly too high, most of all in the magnets Fe and FeSn, at 1.7 and 2.6 times the measured."}, "notes": ["BoltzTraP2 interpolated the bands from 12286 irreducible k-points. The sums over the Fermi surface are at 300 K, without spin–orbit coupling. The plasma frequency is Drude's, unscreened. All electrons are taken to have one mean free path λ, which isn't calculated. Correlations that make electrons heavier are left out."], "values": {"plasma_frequency_eV": 3.78, "rms_fermi_velocity_1e5_m_per_s": 2.88, "resistivity_times_mean_free_path_1e-16_ohm_m2": 11.0, "lowest_plasma_frequency_eV": 3.59, "highest_plasma_frequency_eV": 4.05, "resistivity_times_mean_free_path_along_best_axis_1e-16_ohm_m2": 9.6, "resistivity_times_mean_free_path_along_worst_axis_1e-16_ohm_m2": 12.1}, "structure": {"cell": {"a": 5.411, "b": 5.421, "c": 7.253, "alpha": 97.51, "beta": 97.94, "gamma": 95.16}, "sites": [["Ti", "2i", 0.098, 0.1238, 0.3654], ["Ti", "2i", 0.3765, 0.3546, 0.1179], ["Ta", "2i", 0.133, 0.4389, 0.7106], ["Ta", "2i", 0.1424, 0.7945, 0.0362], ["Ta", "2i", 0.3757, 0.7146, 0.4611], ["W", "2i", 0.3794, 0.0431, 0.7869]], "relaxed_in": "r²SCAN", "starting_structure": "a calculated one from the Alexandria database"}, "ground_state": {"method": "r²SCAN", "program": "dft", "energy_above_hull_meV_per_atom": 35, "magnetic_order": "none"}, "notes_on_the_results": {"notes": ["The plasma frequency is 4.05 eV at 19° from c, 3.68 at 10° from the normal to the ac plane and 3.59 at 19° from the normal to the bc plane, with a root mean square of 3.78. On their own k-mesh, these sums have 1.14 states per eV and atom at the Fermi level.", "The resistivity times λ is 9.60 × 10⁻¹⁶ Ω m² at 14° from c, 11.6 at 10° from the normal to the ac plane and 12.1 at 21° from the normal to the bc plane, with a harmonic mean of 11.0."]}, "run_times": {"this_property": ["r²SCAN single point with band energies, 22 runs (12 atoms, 240 k-points): from 23 s (bands at 320 k-points) to 50 s (bands at 1,069 k-points) on 16 vCPUs, summing to 14 min.", "BoltzTraP2, band interpolation and Boltzmann transport, 3 runs (12 atoms, 11 bands): from 4 s (203 irreducible k-points) to 7 s (1,446 irreducible k-points) on 4 vCPUs (AMD EPYC), summing to 15 s.", "BoltzTraP2, band interpolation and Boltzmann transport, 2 runs (12 atoms, 11 bands): 48 s (4,276 irreducible k-points) and 6.4 min (12,286 irreducible k-points) on 32 vCPUs.", "Together these used 7.6 vCPU-hours."]}}